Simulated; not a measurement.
{"material": "amorphous Ga₀.₇Sc₀.₃O₁.₂₉N₀.₁₄ on Si", "family": "amorphous insulators on silicon, germanium and other cubic channels", "design": {"channel": "Si", "host": "Ga", "guest": "Sc", "share": 0.3, "nitrogen": 0.1}, "what": "one periodic stack of amorphous Ga₀.₇Sc₀.₃O₁.₂₉N₀.₁₄ and Si(001), with two interfaces", "formula": "Ga37Sc16N9O82Si88", "method": "A stack is periodic, with two abrupt interfaces on Si(001), and has no native oxide, interlayer, hydrogen or fixed charge. The insulator has just enough extra anions to take the electrons of the faces' cut bonds. The insulator was melted and quenched between the faces by the learned potential PET-MAD, with every mass set to 25 u, under restraints that keep the channel whole, its back bonds free of anions, the anions apart and the film unpolarised. Then r²SCAN relaxed it for up to about eight steps at one k-point, with the channel's inner planes held, and lined up the two sides by the potentials at their atoms. The insulator's edges are medians over 6 cells of the glass alone, which PET-MAD quenched and r²SCAN relaxed. They are from PBE0 with 1/ε∞ of exact exchange, in one snapshot of PET-MAD's zero-point and 300 K vibrations. The channel's edges are HSE06's at r²SCAN's lattice, with the valence edge raised as spin–orbit coupling raises r²SCAN's. The code is our DFT code, but for the channel's lattice and spin–orbit shift and the glass's ε∞, which are VASP's.", "check_against_measurements": {"summary": "This method failed its check, against internal photoemission from one group on 12 channels and photoemission from seven groups on silicon. Between channels, a change in the insulator's conduction edge over the channel's valence edge was 0.68 eV off (root mean square), where 0.5 was allowed and predicting no change gives 0.70. A change of insulator was 0.69 eV off for electrons, against 0.64, and 0.87 for holes, against 0.92. Without silica, both were about twice as far off as predicting no change. Against internal photoemission, the conduction edges of insulators other than silica lay 0.5 eV too low on silicon, on average, and 0.5 eV too high on germanium. Barriers for holes were 0.7 eV too high on average, and Al₂O₃'s and HfO₂'s on silicon 0.9 to 2.3 eV too high. Nine of the alloy channels weren't compared, SiGe among them. The channel's gap, which the barrier for electrons subtracts, is unchecked, as are the density, the permittivity and the bonds.", "properties": {}}, "caveats": ["The potential feels no long-range field, and it sets where the ions near the interface end up, and so the interface's dipole. Melting eight pairs again in r²SCAN moved their mean barriers by up to 0.7 eV, and the standard errors leave that out.", "A stack has a gap if r²SCAN gives it over 0.3 eV at its one k-point. The others are averaged in, and the mean is unsound if they are the majority.", "By our own rule, a cell is partly crystallised if its cations' strongest Bragg peak is over half a perfect crystal's. Glassy ones have 0.15 to 0.4 of it, and some lie between.", "The hybrid's gaps of these glasses can miss those of real films by about 2 eV either way. Silica's is 9.9 eV against a measured 8.9 (Afanas'ev and Stesmans, 2000)."], "this_stack": {"electron_barrier_ev": null, "hole_barrier_ev": null, "r2scan_gap_at_one_k_point_ev": 0.106}, "mean_of_all_stacks": {"electron_barrier_ev": null, "hole_barrier_ev": null, "percent_with_a_gap": 10.0}, "partly_crystallised": false, "strongest_bragg_peak_of_the_cations": 0.281, "mean_atom_of_the_channel_faces": {"bonds_to_insulator_anions": 2.0, "bonds_to_insulator_cations": 0.062, "bonds_along_the_face": 0.0, "share_with_under_four_bonds": 0.0}, "largest_force_left_ev_angstrom": 0.045, "quench_ps": 14.7, "structure_from_learned_potential": {"lattice_angstrom": [[10.88, 0.0, 0.0], [0.0, 10.88, 0.0], [0.0, 0.0, 31.473]], "sites_fractional": [["Si", 0.9873, 0.9729, 0.4364], ["Si", 0.271, 0.2645, 0.4358], ["Si", 0.0361, 0.5355, 0.4364], ["Si", 0.2469, 0.7279, 0.434], ["Si", 0.5296, 0.0159, 0.4331], ["Si", 0.7318, 0.2339, 0.4377], ["Si", 0.4828, 0.4708, 0.4315], ["Si", 0.7787, 0.7692, 0.4298], ["Si", 0.1306, 0.3794, 0.3928], ["Si", 0.3791, 0.1235, 0.3915], ["Si", 0.1314, 0.8711, 0.3913], ["Si", 0.3787, 0.6188, 0.389], ["Si", 0.6325, 0.3723, 0.3901], ["Si", 0.8823, 0.127, 0.3947], ["Si", 0.6311, 0.8742, 0.3887], ["Si", 0.8909, 0.629, 0.3887], ["Si", 0.0029, 0.2529, 0.3491], ["Si", 0.2519, 0.0009, 0.3477], ["Si", 0.0066, 0.755, 0.3449], ["Si", 0.2509, 0.4981, 0.3458], ["Si", 0.5016, 0.2504, 0.3465], ["Si", 0.7552, 0.0057, 0.3471], ["Si", 0.502, 0.7497, 0.3467], ["Si", 0.7554, 0.5034, 0.3475], ["Si", 0.125, 0.125, 0.3025], ["Si", 0.375, 0.375, 0.3025], ["Si", 0.125, 0.625, 0.3025], ["Si", 0.375, 0.875, 0.3025], ["Si", 0.625, 0.125, 0.3025], ["Si", 0.875, 0.375, 0.3025], ["Si", 0.625, 0.625, 0.3025], ["Si", 0.875, 0.875, 0.3025], ["Si", 0.0, 0.0, 0.2593], ["Si", 0.25, 0.25, 0.2593], ["Si", 0.0, 0.5, 0.2593], ["Si", 0.25, 0.75, 0.2593], ["Si", 0.5, 0.0, 0.2593], ["Si", 0.75, 0.25, 0.2593], ["Si", 0.5, 0.5, 0.2593], ["Si", 0.75, 0.75, 0.2593], ["Si", 0.125, 0.375, 0.216], ["Si", 0.375, 0.125, 0.216], ["Si", 0.125, 0.875, 0.216], ["Si", 0.375, 0.625, 0.216], ["Si", 0.625, 0.375, 0.216], ["Si", 0.875, 0.125, 0.216], ["Si", 0.625, 0.875, 0.216], ["Si", 0.875, 0.625, 0.216], ["Si", 0.0, 0.25, 0.1728], ["Si", 0.25, 0.0, 0.1728], ["Si", 0.0, 0.75, 0.1728], ["Si", 0.25, 0.5, 0.1728], ["Si", 0.5, 0.25, 0.1728], ["Si", 0.75, 0.0, 0.1728], ["Si", 0.5, 0.75, 0.1728], ["Si", 0.75, 0.5, 0.1728], ["Si", 0.125, 0.125, 0.1296], ["Si", 0.375, 0.375, 0.1296], ["Si", 0.125, 0.625, 0.1296], ["Si", 0.375, 0.875, 0.1296], ["Si", 0.625, 0.125, 0.1296], ["Si", 0.875, 0.375, 0.1296], ["Si", 0.625, 0.625, 0.1296], ["Si", 0.875, 0.875, 0.1296], ["Si", 0.9996, 0.9993, 0.084], ["Si", 0.25, 0.2499, 0.0853], ["Si", 0.9947, 0.5044, 0.0883], ["Si", 0.2491, 0.7532, 0.0848], ["Si", 0.4974, 0.0026, 0.0859], ["Si", 0.7515, 0.2459, 0.0862], ["Si", 0.5004, 0.5006, 0.0845], ["Si", 0.748, 0.7517, 0.0844], ["Si", 0.1159, 0.3774, 0.0466], ["Si", 0.3741, 0.1252, 0.0404], ["Si", 0.1248, 0.8775, 0.0386], ["Si", 0.3778, 0.6316, 0.0409], ["Si", 0.6254, 0.368, 0.0431], ["Si", 0.8711, 0.1199, 0.0401], ["Si", 0.6206, 0.8792, 0.0415], ["Si", 0.8769, 0.6261, 0.0417], ["Si", 0.9797, 0.2696, 0.0004], ["Si", 0.2666, 0.9878, 0.9935], ["Si", 0.023, 0.7268, 0.9955], ["Si", 0.2231, 0.5204, 0.0056], ["Si", 0.5244, 0.2237, 0.9972], ["Si", 0.7275, 0.0123, 0.994], ["Si", 0.4769, 0.7824, 0.9955], ["Si", 0.7714, 0.4738, 0.0018], ["O", 0.6213, 0.5837, 0.6438], ["O", 0.2262, 0.0817, 0.8598], ["N", 0.5297, 0.4191, 0.5698], ["O", 0.224, 0.0389, 0.9465], ["O", 0.2269, 0.2088, 0.4806], ["Sc", 0.6132, 0.6058, 0.9182], ["O", 0.7528, 0.7159, 0.8897], ["O", 0.8778, 0.375, 0.9886], ["O", 0.8129, 0.4592, 0.7948], ["O", 0.7605, 0.2381, 0.573], ["O", 0.7146, 0.525, 0.9584], ["Ga", 0.4251, 0.3923, 0.5192], ["Ga", 0.2531, 0.3908, 0.7581], ["O", 0.9782, 0.0627, 0.8595], ["O", 0.2723, 0.7311, 0.5513], ["Ga", 0.5076, 0.3243, 0.6208], ["O", 0.9217, 0.2575, 0.6349], ["Ga", 0.8106, 0.0824, 0.8574], ["O", 0.3357, 0.2509, 0.7379], ["Sc", 0.1617, 0.0871, 0.5218], ["N", 0.6226, 0.1134, 0.9759], ["O", 0.8886, 0.5239, 0.6179], ["O", 0.6094, 0.3333, 0.7707], ["O", 0.0331, 0.2992, 0.8591], ["O", 0.5796, 0.5806, 0.735], ["Ga", 0.5801, 0.1614, 0.9188], ["Sc", 0.4577, 0.578, 0.6825], ["Ga", 0.6989, 0.4687, 0.7504], ["Sc", 0.2839, 0.0989, 0.6228], ["Sc", 0.1932, 0.6805, 0.7218], ["O", 0.7258, 0.7184, 0.7932], ["O", 0.755, 0.4962, 0.5351], ["Ga", 0.5019, 0.2135, 0.7522], ["Ga", 0.5349, 0.5867, 0.5915], ["O", 0.9645, 0.8411, 0.8039], ["O", 0.498, 0.9723, 0.4819], ["O", 0.3787, 0.3695, 0.4505], ["O", 0.2078, 0.7189, 0.7847], ["O", 0.4522, 0.5194, 0.9074], ["O", 0.0455, 0.5934, 0.5534], ["Sc", 0.8003, 0.6062, 0.8386], ["Ga", 0.5785, 0.0098, 0.6187], ["O", 0.1995, 0.215, 0.6606], ["O", 0.4059, 0.4038, 0.6583], ["O", 0.4237, 0.1031, 0.7925], ["O", 0.7173, 0.1968, 0.8846], ["O", 0.4432, 0.639, 0.8109], ["O", 0.753, 0.2878, 0.4849], ["Sc", 0.3132, 0.9529, 0.8962], ["O", 0.8771, 0.8729, 0.4462], ["Ga", 0.8003, 0.8716, 0.7892], ["O", 0.5489, 0.6899, 0.5447], ["Ga", 0.9318, 0.2265, 0.575], ["Ga", 0.044, 0.574, 0.6141], ["Sc", 0.0055, 0.2173, 0.8031], ["N", 0.1114, 0.0566, 0.7765], ["N", 0.174, 0.8349, 0.8662], ["Ga", 0.3018, 0.7297, 0.835], ["O", 0.5397, 0.9622, 0.5658], ["O", 0.5159, 0.3096, 0.8501], ["Ga", 0.9108, 0.9987, 0.621], ["O", 0.4706, 0.1518, 0.6225], ["Sc", 0.4495, 0.4869, 0.8465], ["Ga", 0.9702, 0.4425, 0.7378], ["Ga", 0.4398, 0.8843, 0.7121], ["O", 0.3389, 0.7797, 0.4702], ["O", 0.2795, 0.5055, 0.716], ["Sc", 0.1023, 0.6898, 0.8974], ["Ga", 0.5585, 0.7029, 0.7755], ["Ga", 0.9244, 0.4905, 0.5293], ["N", 0.9815, 0.7547, 0.9443], ["O", 0.2437, 0.5869, 0.8667], ["O", 0.9939, 0.0725, 0.5755], ["O", 0.0108, 0.0464, 0.675], ["O", 0.4086, 0.655, 0.6243], ["Ga", 0.2724, 0.0878, 0.7541], ["Ga", 0.0099, 0.9762, 0.7317], ["Sc", 0.3658, 0.2087, 0.8484], ["Ga", 0.2771, 0.7463, 0.6093], ["O", 0.4741, 0.0706, 0.8803], ["O", 0.0497, 0.0141, 0.4801], ["Ga", 0.6494, 0.6055, 0.5076], ["O", 0.8156, 0.4665, 0.7083], ["O", 0.0352, 0.2185, 0.9567], ["Ga", 0.0291, 0.2217, 0.6797], ["Ga", 0.0918, 0.8561, 0.6542], ["O", 0.6331, 0.1257, 0.7267], ["Ga", 0.096, 0.9576, 0.8319], ["O", 0.1458, 0.684, 0.6446], ["O", 0.5091, 0.2376, 0.5188], ["O", 0.096, 0.8404, 0.7125], ["O", 0.5469, 0.7388, 0.9535], ["Ga", 0.7039, 0.984, 0.6953], ["Sc", 0.6896, 0.3323, 0.8351], ["Ga", 0.0429, 0.6898, 0.7969], ["Sc", 0.4178, 0.831, 0.5225], ["O", 0.1381, 0.6313, 0.9843], ["Ga", 0.2344, 0.387, 0.6665], ["O", 0.6607, 0.341, 0.6514], ["O", 0.5296, 0.5001, 0.482], ["O", 0.8145, 0.1918, 0.8081], ["O", 0.012, 0.3459, 0.5469], ["Ga", 0.6698, 0.3318, 0.5344], ["O", 0.4197, 0.848, 0.8532], ["O", 0.3162, 0.9978, 0.5375], ["O", 0.2391, 0.9085, 0.6273], ["O", 0.0225, 0.6044, 0.7465], ["N", 0.8277, 0.972, 0.7397], ["O", 0.3374, 0.0132, 0.7084], ["O", 0.3685, 0.8802, 0.9768], ["O", 0.2584, 0.3157, 0.8896], ["Ga", 0.3701, 0.3868, 0.9308], ["Ga", 0.7562, 0.2176, 0.6334], ["Sc", 0.152, 0.4337, 0.8465], ["O", 0.9523, 0.4791, 0.4733], ["O", 0.5634, 0.9135, 0.6711], ["O", 0.269, 0.4584, 0.5295], ["O", 0.9505, 0.8404, 0.6252], ["N", 0.4781, 0.2722, 0.9483], ["O", 0.7141, 0.7069, 0.4703], ["O", 0.0774, 0.3832, 0.6958], ["Ga", 0.762, 0.4932, 0.6524], ["O", 0.6304, 0.124, 0.4405], ["Ga", 0.1865, 0.6161, 0.5189], ["O", 0.6527, 0.5091, 0.8561], ["Sc", 0.1137, 0.1837, 0.9034], ["O", 0.3708, 0.7319, 0.7069], ["Sc", 0.5244, 0.9654, 0.8252], ["Ga", 0.8293, 0.8039, 0.9302], ["O", 0.5301, 0.8678, 0.7639], ["O", 0.927, 0.2361, 0.7346], ["Ga", 0.176, 0.3619, 0.5661], ["O", 0.0916, 0.3786, 0.7815], ["O", 0.7767, 0.9483, 0.9494], ["O", 0.7161, 0.9611, 0.8316], ["O", 0.2535, 0.4373, 0.9654], ["Ga", 0.7888, 0.1484, 0.7516], ["O", 0.1676, 0.4509, 0.6158], ["N", 0.7454, 0.046, 0.6391], ["O", 0.0001, 0.6017, 0.8466], ["N", 0.1467, 0.6295, 0.4604], ["O", 0.2287, 0.2046, 0.5726], ["Ga", 0.4675, 0.0788, 0.5286], ["O", 0.3117, 0.3867, 0.813]]}, "structure_after_r2scan": {"lattice_angstrom": [[10.88, 0.0, 0.0], [0.0, 10.88, 0.0], [0.0, 0.0, 31.473]], "sites_fractional": [["Si", 0.9833, 0.9722, 0.4355], ["Si", 0.2669, 0.2624, 0.4352], ["Si", 0.0302, 0.5301, 0.4343], ["Si", 0.2405, 0.7242, 0.4321], ["Si", 0.5282, 0.0139, 0.4328], ["Si", 0.7274, 0.2325, 0.4379], ["Si", 0.4774, 0.4698, 0.4307], ["Si", 0.7766, 0.7686, 0.4298], ["Si", 0.1273, 0.376, 0.3924], ["Si", 0.3766, 0.1209, 0.3921], ["Si", 0.1278, 0.8707, 0.3913], ["Si", 0.3751, 0.6176, 0.3882], ["Si", 0.6293, 0.3712, 0.3905], ["Si", 0.879, 0.1271, 0.3951], ["Si", 0.6289, 0.8721, 0.3888], ["Si", 0.887, 0.6279, 0.3886], ["Si", 0.0001, 0.2503, 0.3484], ["Si", 0.25, 0.9992, 0.3474], ["Si", 0.0043, 0.7534, 0.3447], ["Si", 0.2486, 0.4953, 0.3454], ["Si", 0.4993, 0.2486, 0.3467], ["Si", 0.7535, 0.0047, 0.3472], ["Si", 0.5006, 0.7485, 0.3463], ["Si", 0.7531, 0.5018, 0.3473], ["Si", 0.125, 0.125, 0.3025], ["Si", 0.375, 0.375, 0.3025], ["Si", 0.125, 0.625, 0.3025], ["Si", 0.375, 0.875, 0.3025], ["Si", 0.625, 0.125, 0.3025], ["Si", 0.875, 0.375, 0.3025], ["Si", 0.625, 0.625, 0.3025], ["Si", 0.875, 0.875, 0.3025], ["Si", 0.0, 0.0, 0.2593], ["Si", 0.25, 0.25, 0.2593], ["Si", 0.0, 0.5, 0.2593], ["Si", 0.25, 0.75, 0.2593], ["Si", 0.5, 0.0, 0.2593], ["Si", 0.75, 0.25, 0.2593], ["Si", 0.5, 0.5, 0.2593], ["Si", 0.75, 0.75, 0.2593], ["Si", 0.125, 0.375, 0.216], ["Si", 0.375, 0.125, 0.216], ["Si", 0.125, 0.875, 0.216], ["Si", 0.375, 0.625, 0.216], ["Si", 0.625, 0.375, 0.216], ["Si", 0.875, 0.125, 0.216], ["Si", 0.625, 0.875, 0.216], ["Si", 0.875, 0.625, 0.216], ["Si", 0.0, 0.25, 0.1728], ["Si", 0.25, 0.0, 0.1728], ["Si", 0.0, 0.75, 0.1728], ["Si", 0.25, 0.5, 0.1728], ["Si", 0.5, 0.25, 0.1728], ["Si", 0.75, 0.0, 0.1728], ["Si", 0.5, 0.75, 0.1728], ["Si", 0.75, 0.5, 0.1728], ["Si", 0.125, 0.125, 0.1296], ["Si", 0.375, 0.375, 0.1296], ["Si", 0.125, 0.625, 0.1296], ["Si", 0.375, 0.875, 0.1296], ["Si", 0.625, 0.125, 0.1296], ["Si", 0.875, 0.375, 0.1296], ["Si", 0.625, 0.625, 0.1296], ["Si", 0.875, 0.875, 0.1296], ["Si", 0.9984, 0.0016, 0.0843], ["Si", 0.2485, 0.2511, 0.0854], ["Si", 0.9957, 0.5037, 0.0879], ["Si", 0.248, 0.7536, 0.0847], ["Si", 0.4971, 0.0026, 0.0859], ["Si", 0.7501, 0.2472, 0.086], ["Si", 0.4989, 0.5023, 0.0846], ["Si", 0.7466, 0.752, 0.0848], ["Si", 0.1168, 0.3783, 0.0451], ["Si", 0.3723, 0.1261, 0.0407], ["Si", 0.1221, 0.8791, 0.0388], ["Si", 0.375, 0.6316, 0.0399], ["Si", 0.6237, 0.3711, 0.0429], ["Si", 0.8701, 0.121, 0.0397], ["Si", 0.6194, 0.8784, 0.0411], ["Si", 0.8746, 0.6264, 0.0422], ["Si", 0.976, 0.2732, 0.0008], ["Si", 0.2648, 0.9884, 0.9946], ["Si", 0.0167, 0.7303, 0.997], ["Si", 0.2192, 0.5246, 0.0037], ["Si", 0.5218, 0.226, 0.9989], ["Si", 0.7253, 0.013, 0.9949], ["Si", 0.474, 0.7832, 0.9955], ["Si", 0.7703, 0.4764, 0.002], ["O", 0.6055, 0.5882, 0.6426], ["O", 0.2244, 0.0754, 0.8606], ["N", 0.5143, 0.4205, 0.5689], ["O", 0.2209, 0.0408, 0.9473], ["O", 0.2228, 0.2121, 0.4813], ["Sc", 0.6102, 0.6069, 0.918], ["O", 0.7482, 0.7174, 0.8885], ["O", 0.8747, 0.3773, 0.9869], ["O", 0.819, 0.4621, 0.7904], ["O", 0.7442, 0.2394, 0.574], ["O", 0.7146, 0.5322, 0.9585], ["Ga", 0.4128, 0.3909, 0.517], ["Ga", 0.2489, 0.3918, 0.7591], ["O", 0.9744, 0.057, 0.8634], ["O", 0.259, 0.7289, 0.5496], ["Ga", 0.4901, 0.3278, 0.6201], ["O", 0.906, 0.2615, 0.6356], ["Ga", 0.8083, 0.0785, 0.8598], ["O", 0.3314, 0.2521, 0.7388], ["Sc", 0.1556, 0.0876, 0.5208], ["N", 0.6202, 0.1162, 0.9778], ["O", 0.8705, 0.5315, 0.6168], ["O", 0.6032, 0.3374, 0.7732], ["O", 0.0332, 0.2934, 0.8592], ["O", 0.569, 0.5802, 0.7347], ["Ga", 0.577, 0.1604, 0.9211], ["Sc", 0.4458, 0.5814, 0.6813], ["Ga", 0.6907, 0.4691, 0.7498], ["Sc", 0.2677, 0.102, 0.627], ["Sc", 0.1839, 0.6831, 0.7246], ["O", 0.718, 0.7199, 0.7931], ["O", 0.7443, 0.4939, 0.5337], ["Ga", 0.496, 0.2168, 0.7546], ["Ga", 0.5186, 0.5888, 0.59], ["O", 0.9582, 0.842, 0.8062], ["O", 0.4952, 0.9676, 0.4816], ["O", 0.3731, 0.3692, 0.4509], ["O", 0.2035, 0.7212, 0.7867], ["O", 0.4533, 0.5146, 0.9055], ["O", 0.0318, 0.5893, 0.5512], ["Sc", 0.7978, 0.6093, 0.8385], ["Ga", 0.5652, 0.0151, 0.6203], ["O", 0.1842, 0.222, 0.664], ["O", 0.3873, 0.4111, 0.6565], ["O", 0.4175, 0.103, 0.7936], ["O", 0.713, 0.1932, 0.8856], ["O", 0.4402, 0.6385, 0.8119], ["O", 0.7468, 0.2855, 0.4857], ["Sc", 0.3134, 0.949, 0.8994], ["O", 0.8743, 0.8723, 0.4467], ["Ga", 0.7954, 0.8719, 0.79], ["O", 0.5387, 0.6906, 0.5435], ["Ga", 0.9152, 0.226, 0.5752], ["Ga", 0.0277, 0.5715, 0.6115], ["Sc", 0.0028, 0.2198, 0.8029], ["N", 0.1048, 0.0564, 0.7777], ["N", 0.1699, 0.8306, 0.8687], ["Ga", 0.2975, 0.7272, 0.8374], ["O", 0.5268, 0.9668, 0.5678], ["O", 0.5157, 0.3041, 0.8508], ["Ga", 0.8962, 0.0046, 0.6244], ["O", 0.4543, 0.1556, 0.6251], ["Sc", 0.452, 0.4826, 0.8452], ["Ga", 0.9548, 0.4515, 0.7414], ["Ga", 0.4283, 0.8853, 0.7129], ["O", 0.3323, 0.775, 0.4689], ["O", 0.2674, 0.5072, 0.7168], ["Sc", 0.0981, 0.6858, 0.9017], ["Ga", 0.5514, 0.7031, 0.7752], ["Ga", 0.9126, 0.4844, 0.5259], ["N", 0.9727, 0.7555, 0.9453], ["O", 0.2395, 0.584, 0.8672], ["O", 0.9753, 0.0721, 0.5777], ["O", 0.9985, 0.0548, 0.6767], ["O", 0.3943, 0.6606, 0.6233], ["Ga", 0.2653, 0.0908, 0.7548], ["Ga", 0.0037, 0.9784, 0.7319], ["Sc", 0.3636, 0.2037, 0.851], ["Ga", 0.2611, 0.7478, 0.6072], ["O", 0.4708, 0.0676, 0.8818], ["O", 0.0451, 0.0139, 0.4798], ["Ga", 0.6408, 0.6065, 0.5065], ["O", 0.8037, 0.472, 0.7068], ["O", 0.033, 0.2224, 0.9568], ["Ga", 0.0121, 0.2317, 0.6812], ["Ga", 0.0769, 0.8505, 0.6537], ["O", 0.6268, 0.1288, 0.7297], ["Ga", 0.0945, 0.9578, 0.8349], ["O", 0.1294, 0.6836, 0.6414], ["O", 0.4984, 0.2363, 0.5188], ["O", 0.0872, 0.8411, 0.712], ["O", 0.5417, 0.7391, 0.9526], ["Ga", 0.6928, 0.9881, 0.6971], ["Sc", 0.6883, 0.3272, 0.8372], ["Ga", 0.0399, 0.6924, 0.8008], ["Sc", 0.4063, 0.8287, 0.5203], ["O", 0.1324, 0.6369, 0.9835], ["Ga", 0.216, 0.3944, 0.6673], ["O", 0.6428, 0.3473, 0.6512], ["O", 0.5211, 0.502, 0.4814], ["O", 0.8127, 0.1897, 0.81], ["O", 0.9991, 0.3419, 0.5467], ["Ga", 0.6568, 0.3312, 0.5336], ["O", 0.4147, 0.8467, 0.8542], ["O", 0.308, 0.9957, 0.5339], ["O", 0.2207, 0.9096, 0.626], ["O", 0.0165, 0.6099, 0.7499], ["N", 0.8204, 0.973, 0.7406], ["O", 0.3245, 0.0132, 0.7086], ["O", 0.3662, 0.882, 0.9755], ["O", 0.2574, 0.3103, 0.8903], ["Ga", 0.3672, 0.3875, 0.9317], ["Ga", 0.7403, 0.2243, 0.6343], ["Sc", 0.1537, 0.4285, 0.8488], ["O", 0.9472, 0.4693, 0.471], ["O", 0.5522, 0.9174, 0.673], ["O", 0.2565, 0.4555, 0.5296], ["O", 0.9276, 0.8449, 0.6302], ["N", 0.4739, 0.273, 0.9496], ["O", 0.7139, 0.707, 0.471], ["O", 0.0573, 0.3948, 0.6964], ["Ga", 0.7463, 0.499, 0.6518], ["O", 0.6285, 0.1206, 0.4425], ["Ga", 0.1741, 0.6131, 0.5169], ["O", 0.6555, 0.5051, 0.8547], ["Sc", 0.1101, 0.1762, 0.9053], ["O", 0.36, 0.733, 0.7073], ["Sc", 0.5191, 0.9635, 0.8264], ["Ga", 0.8212, 0.8043, 0.9307], ["O", 0.5196, 0.868, 0.7645], ["O", 0.9182, 0.2387, 0.7364], ["Ga", 0.1635, 0.3584, 0.5657], ["O", 0.0893, 0.3793, 0.7824], ["O", 0.7693, 0.9506, 0.9488], ["O", 0.7107, 0.9627, 0.8319], ["O", 0.2445, 0.4561, 0.9594], ["Ga", 0.7838, 0.1474, 0.7538], ["O", 0.1487, 0.4479, 0.6154], ["N", 0.7303, 0.0534, 0.6416], ["O", 0.9931, 0.6043, 0.8495], ["N", 0.1388, 0.6266, 0.4586], ["O", 0.2147, 0.2012, 0.5753], ["Ga", 0.4605, 0.0758, 0.5272], ["O", 0.3106, 0.3841, 0.8136]]}, "definitions": "The barrier for holes is the channel's valence edge less the insulator's, and that for electrons is the insulator's conduction edge less the channel's. By our own rule, the glass's valence edge passes over one filled level for every 20 anions, which in oxides usually puts it 0.2 to 0.7 eV under the highest, and with nitrogen can put it further. Its conduction edge passes over up to as many empty levels that are spread over fewer than ten atoms.", "notes_on_the_results": {"why_null": "Most of this design's stacks have no gap, so charge can cross their interfaces and pin the line-up. The mean barriers are left null, as are those of each stack with no gap."}, "run_times": ["r²SCAN and HSE06 on the channel's crystal in our DFT code (8 atoms): 26 s on 16 vCPUs (Intel Xeon).", "melt, quench and vibrations of the glass with PET-MAD, 6 runs (119 atoms): 2,604 to 2,888 s each on 4 vCPUs (AMD EPYC).", "r²SCAN relaxation of the glass in our DFT code, 6 runs (119 atoms): 227 to 955 s each on 16 vCPUs (AMD EPYC, Intel Xeon).", "levels of the glass in our DFT code, once with HSE06 and twice with dielectric-dependent PBE0, 6 runs (119 atoms): 336 to 1,006 s each on 16 vCPUs (AMD EPYC, Intel Xeon).", "melt and quench of the insulator on the channel with PET-MAD, 10 runs (232 atoms): 1,165 to 1,618 s each on 16 vCPUs (AMD EPYC).", "r²SCAN relaxation of the stack in our DFT code, 10 runs (232 atoms): 124 to 445 s each on 16 vCPUs (AMD EPYC, Intel Xeon)."]}